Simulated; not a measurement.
{"formula": "PtGeSe", "space_group": "P2_1/c", "property": "orbital make-up of the electronic states", "method": {"name": "r²SCAN, with Löwdin's projections of the states", "program": "our DFT code", "known_error": "In our tests on 61 crystals, our DFT code and VASP agreed within 0.05 eV on a centre and 1 point on a share nine times in ten, but another choice of orbitals often changes a share by 10 to 60% of itself, and typically moves a centre by 0.1 eV, or by 0.3 for an early metal's d and 0.7 for a metal's p."}, "notes": ["Our DFT code projects the states on free atoms' orbitals, made orthogonal by Löwdin's method, and our own script averages over energy, so counts and shares are approximate.", "A shell's centre is the mean energy of the middle 80% of its filled states, over all its element's atoms, and its marks are the means around their 10% and 90% points. Its count includes its share of the bonds, so a formally empty shell has one too.", "Energies are from the Fermi level, and states are counted down to −12 eV, or −17 for Ge 4s, Ge 4p and Se 4p. A shell may have gaps between its marks, so its centre is a mean and needn't be a level. Weight in a distant band can pull a mark far out, and the centre too.", "Densities of states are of both spins, and are converged to about 5%, except beside narrow peaks and in dips. Those at the Fermi level are averaged over about 0.1 eV, so beside a steep edge they take in its tail.", "The rest of the states lies in shells that aren't named, such as most elements' outer s, or in no orbital, as between the atoms. Most metals' empty p shells aren't projected on, so their neighbours' counts and shares take in part of that weight.", "These states are calculated without spin–orbit coupling, which would split Pt 5d and Se 4p.", "The remaining notes are on the crystal's structure and ground state.", "The ground state's two gaps alone don't show whether spin–orbit coupling has inverted the bands."], "caution": "The crystal's structure or ground state is in some doubt; see the notes after the results.", "structure": {"cell": {"a": 6.295, "b": 6.053, "c": 6.202, "beta": 102.58}, "sites": [["Pt", "4e", 0.2398, 0.0105, 0.2502], ["Ge", "4e", 0.1373, 0.1221, 0.8595], ["Se", "4e", 0.3453, 0.6224, 0.1589]], "relaxed_in": "r²SCAN", "starting_structure": "a calculated one from the Alexandria database"}, "values": {"filled_shells": {"Pt 5d": {"electrons_per_atom": 8.8, "centre_eV": -4.17, "lower_mark_eV": -6.3, "upper_mark_eV": -2.5}, "Ge 4s": {"electrons_per_atom": 1.5, "centre_eV": -9.01, "lower_mark_eV": -11.3, "upper_mark_eV": -3.9}, "Ge 4p": {"electrons_per_atom": 2.5, "centre_eV": -4.07, "lower_mark_eV": null, "upper_mark_eV": -1.4}, "Se 4p": {"electrons_per_atom": 4.4, "centre_eV": -4.08, "lower_mark_eV": -7.1, "upper_mark_eV": -1.3}}, "states_at_the_fermi_level_per_eV_per_atom": 0.005, "mean_states_per_eV_per_atom_in_ranges_from_the_fermi_level": {"−1.5 to 0 eV": 0.25, "−0.3 to 0 eV": 0.018, "0 to 0.3 eV": 0.028, "0 to 1.5 eV": 0.26}, "shares_at_the_fermi_level_percent": {"Pt 5d": 31, "Se 4p": 26, "Ge 4p": 16, "Ge 4s": 15, "the rest": 12}, "states_at_the_fermi_level_per_eV_per_atom_of_its_element": {"Pt 5d": 0.004, "Ge 4s": 0.002, "Ge 4p": 0.002, "Se 4p": 0.004}}, "ground_state": {"method": "r²SCAN", "program": "our DFT code", "energy_above_hull_meV_per_atom": 22, "magnetic_order": "none"}, "notes_on_the_results": {"notes": ["Part of Ge 4p lies far down, among the s bands, which pull its lower mark down to −9.1 eV, so that isn't given as a value.", "Within 1.5 eV of the Fermi level the density of states, per eV and atom and averaged over about 0.1 eV, is highest (0.56) at the lower end of that range. Within 1.5 eV of the Fermi level it is lowest (0.005) at the Fermi level.", "The remaining notes are on the crystal's structure and ground state.", "The crystal lies 22 meV per atom above another structure of this formula, a measured one (COD 2106920) in space group Pca2_1.", "The ground state's bands, in r²SCAN, touch or overlap only slightly, and that functional can close a real gap."]}, "run_times": {"this_property": ["Our DFT code, r²SCAN single point with density of states (12 atoms, 5×5×5 k-mesh, 11×11×11 k-mesh for the density of states): 43 s on 16 vCPUs (AMD EPYC)."]}}